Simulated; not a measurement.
{"formula": "FrMgNiF6", "space_group": "Imma", "property": "band gap", "method": {"name": "HSE06, without phonons or spin–orbit coupling, but for the values that name the coupling", "program": "dft", "known_error": "In our tests on 44 magnetic insulators of 3d metals, HSE06 missed the measured gap, mostly an edge of absorption, by 0.7 eV on average, and was usually too wide."}, "notes": ["Whether the gap is direct is judged in the zone of the magnetic cell, which is twice as large as the crystal's primitive cell and folds its bands.", "Excitations within a partly filled d shell can absorb light far below this gap.", "That is with the moments along c, and is only an estimate, since a magnet's band edges may be other states in the two methods.", "The remaining notes are on the crystal's structure and ground state.", "Nearly all the compounds of Fr from which the hull is built are copies of like elements' compounds, so a missing competing phase is likelier than usual.", "r²SCAN+U can choose the wrong magnetic order, or give one to a crystal that really has none."], "structure": {"cell": {"a": 7.111, "b": 7.449, "c": 10.049}, "sites": [["Fr", "4e", 0, 0.25, 0.625], ["Mg", "4c", 0.25, 0.25, 0.25], ["Ni", "4a", 0, 0, 0], ["F", "4e", 0, 0.25, 0.322], ["F", "4e", 0, 0.25, 0.9331], ["F", "16j", 0.1824, 0.0537, 0.1203]], "relaxed_in": "r²SCAN+U (U = 2.4 eV on Ni)", "starting_structure": "a guess, made by putting other elements into another crystal's structure, with its cell estimated from like compounds, by learned potentials and a fit to DFT's volumes"}, "values": {"band_gap_eV": 3.12, "gap_type": "direct", "least_direct_gap_eV": 3.12, "band_gap_with_spin_orbit_eV": 3.12, "sizes_of_the_largest_moments_within_atomic_spheres_μB": {"Ni": 0.84}}, "ground_state": {"method": "r²SCAN+U", "program": "dft", "energy_above_hull_meV_per_atom": 12, "band_gap_eV": 1.24, "band_gap_with_spin_orbit_eV": 1.23, "magnetic_order": "antiferromagnetic"}, "notes_on_the_results": {"notes": ["Spin–orbit coupling doesn't change the gap in r²SCAN+U on this structure, and so is taken not to change HSE06's."]}, "run_times": {"this_property": ["HSE06 single point (36 atoms, 8 k-points, spin-polarised): 62 s on 32 vCPUs (Intel Xeon)."]}}